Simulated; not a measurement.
{"formula": "Pd7GaTe2", "space_group": "I4/mmm", "property": "optical response and colour of a metal", "method": {"name": "r²SCAN", "program": "dft", "known_error": "In our tests on 21 metals, its reflectance near 633 nm missed the measured one by 4 percentage points in the median, but by 19 to 28 in copper, TiN and AuAl₂, and in an earlier test by 38 in VN."}, "notes": ["The spectrum is that of independent particles, without local fields or spin–orbit coupling. The free electrons' damping isn't calculated, but taken as 0.1 eV. The transitions between bands are smeared by 0.1 eV, and their lifetimes, which would smooth peaks and dips, are left out.", "A reflectance is a flat surface's at normal incidence, and the colour is that of its mirror reflection in daylight. They and ε are means over polarisations. The film is free-standing and has that mean ε, and the sunlight is AM1.5G. The sphere is far smaller than the wavelength, and a value for a range is a mean over photon energy.", "The lowest plasmon is taken as the first energy at which ε₁ rises through zero with an ε₂ under 2, or under 5 if that zero is sharp."], "structure": {"cell": {"a": 4.007, "c": 22.059}, "sites": [["Pd", "2a", 0, 0, 0], ["Pd", "4d", 0, 0.5, 0.25], ["Pd", "8g", 0, 0.5, 0.0837], ["Ga", "2b", 0, 0, 0.5], ["Te", "4e", 0, 0, 0.1652]], "relaxed_in": "r²SCAN", "starting_structure": "a calculated one from the Alexandria database"}, "values": {"unscreened_plasma_energy_of_free_electrons_eV": 3.3, "least_unscreened_plasma_energy_over_polarisations_eV": 3.09, "polarisation_of_plasmon_and_onset": "none, as they are those of the mean ε", "lowest_plasmon_eV": null, "interband_onset_eV": null, "reflectance_percent": {"450 nm": 53, "550 nm": 60, "633 nm": 67, "650 nm": 68}, "permittivity_at_633_nm": {"ε1": -12, "ε2": 21}, "interband_ε2": {"0.5 eV": 30, "0.75 eV": 59, "1 eV": 55, "1.25 eV": 35, "1.5 eV": 35, "2 eV": 20, "3 eV": 9.4, "5 eV": 6.2}, "plasmonic_quality_−ε1/ε2_at_633_nm": 0.58, "colour_CIELAB": {"L*": 82, "a*": 3, "b*": 7, "C*": 7}, "sunlight_absorbed_by_an_opaque_piece_percent": 38, "daylight_through_a_10_nm_film_percent": 26, "width_of_hyperbolic_range_eV": 0.0, "absorption_of_a_small_sphere_in_water_um2_per_um3": {"400 to 700 nm": 19, "700 to 1350 nm": 3.8}, "mean_interband_ε2_from_800_to_2500_nm": 45}, "ground_state": {"method": "r²SCAN", "program": "dft", "energy_above_hull_meV_per_atom": 47, "magnetic_order": "none"}, "notes_on_the_results": {"notes": ["The free electrons' plasma energy is 3.30 eV (3.4 across c and 3.1 along c). The mean ε₁ first rises through zero at 0.44 eV, but with an ε₂ of 40 that is too damped to count as a plasmon. The mean ε has no plasmon up to 24 eV.", "Up to 8 eV, the mean ε₂ of the transitions between bands has a local peak of 62 at 0.8 eV. It is already over 1 at 0.3 eV, the lowest energy that is looked at, so no onset is given.", "At 633 nm, depending on the polarisation, it reflects 65% across c and 72% along c, a contrast of 7 points.", "The absorption of a small sphere of it in water has no strong, clear peak between 0.5 and 5 eV, but rises to 70 μm² per μm³ by 5 eV. The sphere's plasmon needs ε₁ near −3.5 and a small ε₂.", "From 6.32 eV to 7.66 eV, ε₁ is negative for one polarisation and positive for another, and that is the widest of several such stretches. But to count as hyperbolic it has to be larger in size than ε₂ in both, and no such range is 0.05 eV wide. Within that stretch it comes nearest at 6.79 eV, where ε is 0.48 + 4.5i across c and −0.45 + 4.1i along c."]}, "run_times": {"this_property": ["r²SCAN single point with independent-particle optics (10 atoms, 324 k-points, 162-point k-mesh for the optics, 176 bands, k·p interpolation between the k-points): 4.0 min on 4 vCPUs (Intel Xeon)."]}}